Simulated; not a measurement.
{"formula": "Ba2TeSe5", "space_group": "Cm", "property": "band gap", "method": {"name": "HSE06, without phonons or spin–orbit coupling, but for the values that name the coupling", "program": "dft", "known_error": "In our tests on 150 semiconductors to which it gave 1 to 4 eV, HSE06 missed the measured gap by 0.3 eV on average, and was up to about 1 eV too narrow in ionic ones."}, "notes": ["The change that spin–orbit coupling makes to the gap is from HSE06 made self-consistent with it.", "Coordinates of k are in the reciprocal axes of the conventional cell."], "structure": {"cell": {"a": 11.495, "b": 7.514, "c": 7.654, "beta": 131.79}, "sites": [["Ba", "2a", 0, 0, 0], ["Ba", "2a", 0.5001, 0, 0.4848], ["Te", "2a", 0.1786, 0, 0.7179], ["Se", "2a", 0.6748, 0, 0.2388], ["Se", "4b", 0.2477, 0.257, 0.9993], ["Se", "4b", 0.2557, 0.2514, 0.5007]], "relaxed_in": "r²SCAN+rVV10", "starting_structure": "a calculated one from the Alexandria database"}, "values": {"band_gap_eV": 1.0, "gap_type": "indirect", "valence_top_at": "Γ", "conduction_bottom_at": "zone-boundary point k = (1, 0, 0)", "least_direct_gap_eV": 1.06, "least_direct_gap_at": "zone-boundary point k = (1, 0, 0)", "band_gap_with_spin_orbit_eV": 0.97, "least_direct_gap_with_spin_orbit_eV": 1.03}, "ground_state": {"method": "r²SCAN+rVV10", "program": "dft", "energy_above_hull_meV_per_atom": 30, "band_gap_eV": 0.65, "band_gap_with_spin_orbit_eV": 0.6, "magnetic_order": "none"}, "run_times": {"this_property": ["HSE06 single point with band energies, 2 runs (8 atoms): 27 s (16 k-points, bands at 2 k-points) and 40 s (4×4×4 k-mesh, bands at 1 k-point) on 16 vCPUs.", "HSE06+SOC single point with band energies (8 atoms, 16 k-points, bands at 2 k-points): 3.0 min on 16 vCPUs (Intel Xeon).", "Together these used 67 vCPU-minutes."]}}